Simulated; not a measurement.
{"formula": "Ti5C4N", "space_group": "R-3m", "property": "orbital make-up of the electronic states", "method": {"name": "r²SCAN, with Löwdin's projections of the states", "program": "our DFT code", "known_error": "In our tests on 61 crystals, our DFT code and VASP agreed within 0.05 eV on a centre and 1 point on a share nine times in ten, but another choice of orbitals often changes a share by 10 to 60% of itself, and typically moves a centre by 0.1 eV, or by 0.3 for an early metal's d and 0.7 for a metal's p."}, "notes": ["Our DFT code projects the states on free atoms' orbitals, made orthogonal by Löwdin's method, and our own script averages over energy, so counts and shares are approximate.", "A shell's centre is the mean energy of the middle 80% of its filled states, over all its element's atoms, and its marks are the means around their 10% and 90% points. Its count includes its share of the bonds, so a formally empty shell has one too.", "What a shell has below the lowest energy that is counted, as in the 2s bands of N, O and F, is left out, so its count can be short.", "Energies are from the Fermi level, and states are counted down to −12 eV. A shell may have gaps between its marks, so its centre is a mean and needn't be a level. Weight in a distant band can pull a mark far out, and the centre too.", "Densities of states are of both spins, and are converged to about 5%, except beside narrow peaks and in dips. Those at the Fermi level are averaged over about 0.1 eV, so beside a steep edge they take in its tail.", "The rest of the states lies in shells that aren't named, such as most elements' outer s, or in no orbital, as between the atoms. Most metals' empty p shells aren't projected on, so their neighbours' counts and shares take in part of that weight."], "caution": "The crystal's structure or ground state is in some doubt; see the notes after the results.", "values": {"filled_shells": {"Ti 3d": {"electrons_per_atom": 2.6, "centre_eV": -3.58, "lower_mark_eV": -8.3, "upper_mark_eV": -1.5}, "C 2p": {"electrons_per_atom": 3.3, "centre_eV": -3.42, "lower_mark_eV": -5.2, "upper_mark_eV": -1.8}, "N 2p": {"electrons_per_atom": 4.2, "centre_eV": -4.95, "lower_mark_eV": -6.3, "upper_mark_eV": -2.7}}, "states_at_the_fermi_level_per_eV_per_atom": 0.2, "mean_states_per_eV_per_atom_in_ranges_from_the_fermi_level": {"−1.5 to 0 eV": 0.15, "−0.3 to 0 eV": 0.14, "0 to 0.3 eV": 0.26, "0 to 1.5 eV": 0.4}, "shares_at_the_fermi_level_percent": {"Ti 3d": 68, "C 2p": 26, "N 2p": 4, "the rest": 3}, "states_at_the_fermi_level_per_eV_per_atom_of_its_element": {"Ti 3d": 0.27, "C 2p": 0.13, "N 2p": 0.077}}, "structure": {"cell": {"a": 3.049, "c": 37.266}, "sites": [["Ti", "3a", 0, 0, 0], ["Ti", "6c", 0, 0, 0.2006], ["Ti", "6c", 0, 0, 0.3996], ["C", "6c", 0, 0, 0.1011], ["C", "6c", 0, 0, 0.2997], ["N", "3b", 0, 0, 0.5]], "relaxed_in": "r²SCAN", "starting_structure": "a calculated one, made by putting other elements into a structure from the Materials Project or the Crystallography Open Database and relaxing it with the learned potential PET-OMat"}, "ground_state": {"method": "r²SCAN", "program": "our DFT code", "energy_above_hull_meV_per_atom": 8, "magnetic_order": "none"}, "notes_on_the_results": {"notes": ["Within 1.5 eV of the Fermi level the density of states, per eV and atom and averaged over about 0.1 eV, is highest (0.60) at +1.45 eV. Within 1.5 eV of the Fermi level it is lowest (0.12) at −1.05 eV.", "The remaining notes are on the crystal's structure and ground state.", "The crystal lies 8 meV per atom above another structure of this formula, one from Alexandria in space group Immm."]}, "run_times": {"this_property": ["Our DFT code, r²SCAN single point with density of states (10 atoms, 13×13×13 k-mesh, 25×25×25 k-mesh for the density of states): 43 s on 16 vCPUs (AMD EPYC)."]}}